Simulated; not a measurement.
{"formula": "Bi2ZnB2O7", "space_group": "Pba2", "property": "the elastic constants, and the bulk, shear and Young's moduli", "method": {"name": "small strains, starting from the crystal as relaxed in vdW-DF2", "program": "VASP 6.6.1", "run_in": "vdW-DF2", "as_run": ["VASP strained the relaxed crystal, in vdW-DF2."], "in_general": "The cell is strained slightly along each independent direction, its atoms are relaxed, and the elastic constants are read from the stresses, in the ground state's own method and magnetic order. The moduli are Hill's means for a dense polycrystal at 0 K. They say how a perfect crystal gives at first, and nothing of when it yields or breaks. Our DFT code, VASP or ABINIT gives the forces and stresses, and our own scripts fit the constants to them. Outside our DFT code they also relax the atoms, and they correct VASP's stress for its cutoff."}, "notes": ["VASP strained the relaxed crystal, in vdW-DF2."], "values": {"bulk_modulus_in_GPa": 89, "shear_modulus_in_GPa": 44, "Young's_modulus_in_GPa": 113}, "structure": {"cell": {"a": 11.118, "b": 11.254, "c": 5.031}, "sites": [["Bi", "4c", 0.0157, 0.1877, 0], ["Bi", "4c", 0.1803, 0.5309, -0.0005], ["Zn", "4c", 0.2416, 0.2596, 0.5106], ["B", "4c", 0.0138, 0.626, 0.4575], ["B", "4c", 0.1143, 0.9772, 0.4979], ["O", "2a", 0, 0, 0.6197], ["O", "2b", 0, 0.5, 0.3637], ["O", "4c", 0.0192, 0.6387, 0.7486], ["O", "4c", 0.0868, 0.3003, 0.3333], ["O", "4c", 0.1283, 0.6721, 0.3163], ["O", "4c", 0.1336, 0.0155, 0.2443], ["O", "4c", 0.1933, 0.9143, 0.6506], ["O", "4c", 0.2008, 0.1748, 0.8445]], "relaxed_in": "vdW-DF2", "starting_structure": "a measured one from the Crystallography Open Database"}, "notes_on_the_results": {"notes": ["Elastic constants in GPa (atoms relaxed under strains of about 1%, x along a and y in the plane of a and b): C₁₁ = 152, C₁₂ = 56.0, C₁₃ = 58.7, C₂₂ = 119, C₂₃ = 73.3, C₃₃ = 157, C₄₄ = 50.8, C₅₅ = 48.9, C₆₆ = 43.5.", "A polycrystal, by Hill's mean: bulk modulus 88.6 GPa, shear modulus 43.8 GPa, Young's modulus 113 GPa, Poisson's ratio 0.29."]}, "run_times": {"this_calculation": ["The learned potential PET-OMat, finite-difference Hessian to precondition DFT's relaxation, 7 runs (48 atoms): 17 to 35 s each on 4 vCPUs (AMD EPYC), summing to 2.4 min.", "VASP, vdW-DF2 relaxation in a fixed cell for the elastic constants, 7 runs (48 atoms, 32 k-points): from 19 min (3 steps) to 84 min (13 steps) on 32 vCPUs, summing to 5.2 h.", "Together these used 165 vCPU-hours."]}}